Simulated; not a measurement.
{"formula": "K2Ca(CO3)2", "space_group": "R-3m", "property": "the elastic constants, and the bulk, shear and Young's moduli, in a hybrid", "method": {"name": "small strains in a hybrid, starting from the crystal as relaxed in r²SCAN0", "program": "dft", "run_in": "r²SCAN0", "as_run": ["The DFT code strained the relaxed crystal in r²SCAN0. Its stresses are corrected for a coarse k-mesh by runs of r²SCAN."], "by_quantity": ["bulk modulus: r²SCAN0, Hill's mean"], "in_general": "The crystal is strained slightly along each independent direction, in the hybrid that relaxed it and its own magnetic order. Each cell's atoms are relaxed on a coarse k-mesh, and r²SCAN's change of stress on a fine one corrects for that, except in a magnetic or correlated insulator, or where a strain nearly closes r²SCAN's gap. The moduli are Hill's means at 0 K. The DFT code relaxes the crystal and each strained cell's atoms, and gives the stresses. Our own scripts combine them and fit the constants."}, "notes": ["The DFT code strained the relaxed crystal in r²SCAN0. Its stresses are corrected for a coarse k-mesh by runs of r²SCAN."], "caution": "Some of these results are doubtful; see the notes after them.", "structure": {"cell": {"a": 5.352, "c": 18.009}, "sites": [["K", "6c", 0, 0, 0.2082], ["Ca", "3a", 0, 0, 0], ["C", "6c", 0, 0, 0.4125], ["O", "18h", 0.1378, 0.8622, 0.5871]], "relaxed_in": "r²SCAN0", "starting_structure": "a measured one from the Crystallography Open Database"}, "values": {"bulk_modulus_in_GPa": 55, "shear_modulus_in_GPa": 25, "Young's_modulus_in_GPa": 66}, "notes_on_the_results": {"notes": ["Elastic constants in GPa (atoms relaxed under strains of about 1%, x along a and y in the plane of a and b): C₁₁ = 134, C₁₂ = 42.7, C₁₃ = 33.1, C₃₃ = 56.4, C₄₄ = 14.8, C₁₄ = −5.8.", "A polycrystal, by Hill's mean: bulk modulus 54.8 GPa, shear modulus 25.3 GPa, Young's modulus 65.8 GPa, Poisson's ratio 0.30. The crystal is so anisotropic that the mean is only a rough guide, since Reuss's and Voigt's bounds put the shear modulus between 21.3 and 29.3 GPa.", "Held at r²SCAN0's lattice and not its own, and with its atoms relaxed, r²SCAN gives a bulk modulus of 56.9 GPa and a shear modulus of 23.9 GPa."]}, "run_times": {"this_calculation": ["r²SCAN relaxation in a fixed cell for the elastic constants (11 atoms, 196 k-points, 5 steps): 9 s on 4 vCPUs (AMD EPYC).", "r²SCAN relaxation in a fixed cell for the elastic constants, 4 runs (11 atoms, 196 k-points): from 7 s (5 steps) to 21 s (7 steps) on 16 vCPUs, summing to 58 s.", "r²SCAN0 relaxation in a fixed cell for the elastic constants, 4 runs (11 atoms, 25 k-points): from 6 s to 18 s (both of those: 3 steps) on 16 vCPUs, summing to 43 s.", "r²SCAN single point for the elastic constants, 8 runs (11 atoms): from 3 s (25 k-points) to 7 s (196 k-points) on 4 vCPUs (AMD EPYC), summing to 43 s.", "Together these used 30 vCPU-minutes."]}}